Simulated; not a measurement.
{"material": "amorphous CaSiO₃ on 4H-SiC", "family": "amorphous insulators on GaN and silicon carbide", "design": {"channel": "4H-SiC", "host": "Si", "guest": "Ca", "share": 0.5, "nitrogen": 0}, "what": "band alignment of amorphous CaSiO₃ on 4H-SiC(0001)", "method": "The line-up is the mean of 10 stacks in r²SCAN, and the insulator's edges are the median of 6 vibrating cells in dielectric-dependent PBE0. All were quenched with the learned potential PET-MAD. The channel's edges are HSE06's, with spin–orbit coupling. The code is our DFT code, but for the channel's lattice and spin–orbit shift and the permittivity, which are VASP's. The interfaces are abrupt, with no interlayer. A stack has a gap if r²SCAN gives it over 0.3 eV at its one k-point. The others are averaged in, and the barriers are unsound if they are the majority. The optical permittivity is from r²SCAN in VASP.", "check_against_measurements": {"summary": "Barriers for holes were compared with 18 photoemission values from three groups, mostly of simple oxides on GaN. A change of insulator within one group's values was 0.63 eV off, against 1.03 eV for predicting no change, but among the metal oxides alone it was hardly better than predicting no change. Barriers for electrons failed the same check (1.6 eV off, no better than no change), and oxynitrides, the interface's own dipole and the other properties are unchecked.", "properties": {"barrier for holes": {"bar": "missed, with an error in a change of 0.63 eV, where 0.5 was allowed and predicting no change gives 1.03", "least_change_taken_as_resolved": "0.65 eV"}}, "failed": {"barrier for electrons": "an error in a change of 1.63 eV, against a bar of 0.50 and 1.60 for predicting no change"}}, "known_limit": "Against 12 measured cases on GaN and SiC, ten of this method's conduction edges were within about 0.8 eV, as often high as low. MgO's was about 3 eV too low, and that of an oxide of Al and Ti 1.5 eV too high. So a change in the barrier for electrons between insulators was no better than predicting none.", "caveats": ["By our own rule, a cell is partly crystallised if its cations' strongest Bragg peak is over half a perfect crystal's. Glassy ones have 0.15 to 0.4 of it, and some lie between.", "The hybrid's gaps of these glasses can miss those of real films by about 2 eV either way. Silica's is 9.9 eV against a measured 8.9 (Afanas'ev and Stesmans, 2000), and MgO's barriers on GaN are 2.3 eV for holes and 0.1 for electrons, against a measured 1.2 and 2.8 (Supardan and colleagues, 2019)."], "against_photoemission": "This very pair wasn't compared. In the check's SiO₂ on 4H-SiC, the insulator's conduction edge over the channel's valence edge is 0.13 eV above one group's measured value, and the barrier for holes is 0.88 eV above one group's measured value. This design may miss by another amount.", "percent_of_stacks_with_a_gap": 100.0, "channel_gap_ev": 3.137, "values": {"electron_barrier_ev": 1.632, "hole_barrier_ev": 2.576, "insulator_gap_ev": 7.344, "density_g_cm3": 2.652, "optical_permittivity": 2.563}, "standard_errors_of_sampling": {"electron_barrier_ev": 0.174, "hole_barrier_ev": 0.276, "insulator_gap_ev": 0.24, "density_g_cm3": 0.015, "optical_permittivity": 0.014}, "partly_crystallised_but_counted_with_the_rest": {"stacks": "0 of 10", "cells_of_the_glass": "0 of 6"}, "definitions": "The barrier for holes is the channel's valence edge less the insulator's, and that for electrons is the insulator's conduction edge less the channel's. By our own rule, the glass's valence edge passes over one filled level for every 20 anions, which in oxides usually puts it 0.2 to 0.7 eV under the highest, and with nitrogen can put it further. Its conduction edge passes over up to as many empty levels that are spread over fewer than ten atoms.", "run_times": ["r²SCAN and HSE06 on the channel's crystal in our DFT code (8 atoms): 8 s on 16 vCPUs (Intel Xeon).", "melt, quench and vibrations of the glass with PET-MAD, 6 runs (115 atoms): 2,171 to 2,565 s each on 4 vCPUs (AMD EPYC).", "r²SCAN relaxation of the glass in our DFT code, 6 runs (115 atoms): 167 to 772 s each on 16 vCPUs (AMD EPYC, Intel Xeon).", "levels of the glass in our DFT code, once with HSE06 and twice with dielectric-dependent PBE0, 6 runs (115 atoms): 275 to 864 s each on 16 vCPUs (AMD EPYC, Intel Xeon).", "melt and quench of the insulator on the channel with PET-MAD, 10 runs (285 atoms): 817 to 3,492 s each on 16 vCPUs (AMD EPYC, Intel Xeon).", "r²SCAN relaxation of the stack in our DFT code, 10 runs (381 atoms): 195 to 561 s each on 16 vCPUs (AMD EPYC, Intel Xeon)."]}